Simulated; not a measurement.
{"formula": "TaVGe", "space_group": "Pnma", "property": "electric field gradients and quadrupole couplings", "method": {"name": "r²SCAN", "program": "dft", "known_error": "In our tests on 74 crystals, 83 quadrupole couplings of various elements lay typically 10% from the measured ones, and within 25% four times in five, though small ones can be far off."}, "notes": ["The gradients are for atoms at rest. Vzz is the tensor's principal value of largest size. A coupling is the size of eQVzz/h, for the isotope's tabulated quadrupole moment Q (Stone, IAEA, INDC(NDS)-0833, 2021).", "Spin–orbit coupling is left out, which can move the gradients at and beside Ta. In our tests it moved some heavy elements' by next to nothing, and Bi's in Bi₂Se₃ by over half."], "caution": "Some of these results are doubtful; see the notes after them.", "structure": {"cell": {"a": 6.595, "b": 3.44, "c": 8.003}, "sites": [["Ta", "4c", 0.0507, 0.25, 0.1666], ["V", "4c", 0.1296, 0.25, 0.5604], ["Ge", "4c", 0.2508, 0.25, 0.8615]], "relaxed_in": "r²SCAN", "starting_structure": "a guess, made by putting other elements into another crystal's structure, and relaxing or resizing it with learned potentials"}, "values": {"sites": {"Ta": {"Vzz_1e21_V_per_m2": 6.01, "asymmetry": 0.85, "isotope": "181Ta", "quadrupole_coupling_size_MHz": 461, "highest_NQR_line_MHz": 91.1}, "V": {"Vzz_1e21_V_per_m2": -3.24, "asymmetry": 0.45, "Vzz_axis": "at 85° to its shortest bond (to Ge)", "isotope": "51V", "quadrupole_coupling_size_MHz": 4.08, "highest_NQR_line_MHz": 0.855}, "Ge": {"Vzz_1e21_V_per_m2": -3.1, "asymmetry": 0.3, "isotope": "73Ge", "quadrupole_coupling_size_MHz": 14.7, "highest_NQR_line_MHz": 2.43}}}, "ground_state": {"method": "r²SCAN", "program": "dft", "energy_above_hull_meV_per_atom": 0, "magnetic_order": "none"}, "notes_on_the_results": {"notes": ["By Löwdin's projections, V's d orbitals hold 4.03 electrons, and dxy + dx²−y² − (dxz + dyz)/2 − dz² is −0.10, with z along the axis of Vzz. These counts move charge from anions to cations, so they compare only between sites with like neighbours, and to about 0.03 electron. A positive imbalance makes Vzz more positive, but uneven p orbitals, which aren't counted, often outweigh it.", "At Ta and Ge, a coarser mesh of k-points may change the gradient by up to a quarter, or by 0.04 × 10²¹ V/m² where it is small.", "Where the asymmetry is near 1, Vzz's sign and axis say little."]}, "run_times": {"this_property": ["r²SCAN single point with electric field gradients (12 atoms, 1,008 k-points): 18 s on 16 vCPUs (AMD EPYC).", "r²SCAN single point with electric field gradients (12 atoms, 480 k-points): 30 s on 4 vCPUs (AMD EPYC).", "r²SCAN single point (12 atoms, 480 k-points): 45 s on 4 vCPUs (AMD EPYC).", "Together these used 9.8 vCPU-minutes."]}}